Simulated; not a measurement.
{"material": "amorphous Sb₅₀Te₅₀", "family": "infrared chalcogenide glasses", "design": {"base": "Te", "second": "Sb", "second_percent": 50, "third": null, "third_percent": 0, "fourth": null, "fourth_percent": 0}, "nominal_atomic_percent": {"Sb": 50.0, "Te": 50.0}, "method": "One cell of this glass, which learned potentials quenched from the melt and DFT then relaxed. One cell's values scatter about the glass's. The melts were cooled under a load, which was chosen to bring six trial glasses near their measured densities. So fast a quench leaves more disorder than a real glass has, and the composition may really crystallise or unmix. VASP then calculated the cells in r²SCAN+rVV10 at one k-point, without spin. A cell counts as relaxed if no force is over 0.15 eV/Å. A learned potential proposes how the ions follow a strain or a field, and directions in which it slides are pinned. That can leave one cell's modulus a fifth too high. The moduli are Voigt's averages, an upper bound. Neighbours are counted within 0.4 Å of the sum of their covalent radii but not across four-membered rings, and their means are over the atoms. The mean bond length averages each kind of bond's median. The formation energy is from the elements' crystals and molecules, whose runs had their own cutoff and k-meshes, with no correction. The electrons' responses are plain r²SCAN's. The spectrum is of independent electrons on a finer mesh, with the empty bands raised by HSE06's shift. Tauc's line is fitted where α is 100,000 to 400,000 per cm. The index is at 1550 nm, from that spectrum alone. The index leaves out the defects' absorption, below the Tauc gap or under 0.25 eV in r²SCAN. A nearly gapless cell's index can be a fifth from the others'.", "check_against_measurements": {"summary": "Against measurements on chalcogenide films and glasses, this method's mean error, and its root-mean-square error in a change, were: density 3% low and 4% (32 cases, and 1 with no value); Young's modulus 14% low and 20% (32 cases); index 7% high and 11% (18 cases); dielectric constant κ 4% high and 24% (8 cases, and 2 with no value); Tauc gap 22% low and 29% (27 cases). Over amorphous materials of all sorts, they were 1% high and 2% for 50 bond lengths, and 1% high and 13% for 53 coordination numbers. Between like materials the Tauc gap did no better than predicting no change. There were too few cases to judge dielectric constant κ. No formation energy or thermal conductivity was compared.", "properties": {"density": {"bar": "met", "least_change_taken_as_resolved": "10%"}, "Young's modulus": {"bar": "missed, with an error in a change of 20%, against a bar of 13% and 44% for predicting no change", "least_change_taken_as_resolved": "22%"}, "refractive index": {"bar": "missed, with an error in a change of 11%, against a bar of 3.5% and 22% for predicting no change", "least_change_taken_as_resolved": "13%"}, "mean bond length": {"bar": "missed, with an error in a change of 2.7% among films, against a bar of 2% and 22% for predicting no change", "least_change_taken_as_resolved": "4%"}, "mean coordination number": {"bar": "missed, with an error in a change of 13% (15% among films), against a bar of 10% and 69% for predicting no change", "least_change_taken_as_resolved": "17%"}}, "failed": {"Tauc gap, between like materials": "an error in a change of 29%, against a bar of 9% and 24% for predicting no change"}}, "atoms_in_the_cell": {"Sb": 50, "Te": 50}, "density_g_per_cm3": 5.91, "youngs_modulus_gpa": 20.152, "mean_coordination": 2.76, "mean_bond_length_angstrom": 2.91, "formation_energy_ev_per_atom": 0.039, "bulk_modulus_gpa": 18.209, "shear_modulus_gpa": 7.659, "failures": [], "structure_from_the_learned_potential": {"cubic_cell_side_angstrom": 15.009, "positions_angstrom": {"Sb": [[7.019, 12.238, 14.609], [5.786, 4.653, 11.85], [8.354, 4.574, 4.401], [11.199, 4.436, 3.982], [3.707, 10.721, 4.027], [13.56, 2.576, 5.977], [14.433, 12.396, 1.835], [0.629, 2.1, 13.08], [14.778, 8.794, 3.085], [10.383, 4.554, 1.186], [11.306, 7.688, 4.497], [12.496, 10.967, 6.623], [11.926, 10.139, 11.288], [4.926, 6.303, 8.303], [14.239, 1.138, 0.438], [3.717, 9.443, 10.059], [7.382, 10.072, 9.871], [3.181, 14.207, 13.183], [10.865, 11.191, 0.18], [2.412, 1.755, 5.606], [14.906, 0.39, 4.551], [14.919, 8.007, 12.761], [7.139, 6.004, 2.141], [5.911, 9.773, 0.833], [0.516, 11.378, 10.889], [14.509, 3.26, 2.491], [3.499, 11.438, 1.221], [14.832, 13.812, 7.047], [8.155, 1.792, 6.653], [2.866, 6.387, 2.289], [0.824, 2.168, 9.396], [12.313, 13.615, 14.433], [8.045, 2.635, 10.567], [10.992, 14.099, 11.861], [9.127, 10.865, 12.921], [9.831, 13.24, 8.793], [5.604, 13.012, 7.689], [9.949, 4.501, 11.766], [11.132, 7.215, 8.593], [8.384, 10.219, 5.816], [8.595, 7.927, 13.418], [13.424, 0.913, 8.408], [6.092, 14.246, 3.791], [10.168, 0.277, 0.497], [5.347, 1.916, 4.945], [3.877, 5.86, 13.74], [14.204, 4.625, 13.129], [5.381, 2.205, 13.332], [5.193, 7.403, 3.833], [11.664, 7.135, 0.992]], "Te": [[11.01, 1.752, 4.745], [11.569, 4.373, 8.719], [1.36, 14.366, 1.346], [6.564, 10.983, 3.558], [8.059, 2.226, 2.598], [12.498, 1.456, 11.505], [13.283, 7.681, 6.478], [9.01, 12.89, 1.755], [2.297, 14.97, 8.047], [14.141, 4.684, 9.828], [4.387, 0.767, 11.167], [13.879, 8.289, 10.079], [14.742, 5.576, 0.834], [5.984, 9.767, 7.396], [5.035, 14.151, 1.18], [10.059, 10.225, 8.385], [8.106, 4.776, 13.965], [1.27, 6.971, 4.558], [4.686, 5.269, 5.67], [11.553, 7.189, 13.216], [8.581, 0.236, 13.154], [2.895, 2.966, 14.585], [5.628, 8.381, 13.189], [2.434, 7.608, 8.369], [4.672, 11.914, 12.57], [12.575, 14.11, 3.057], [0.694, 13.989, 11.849], [2.246, 3.327, 3.106], [8.006, 4.228, 8.153], [0.454, 11.249, 4.344], [1.77, 8.872, 0.996], [5.485, 3.163, 2.126], [11.18, 10.525, 4.143], [1.332, 3.872, 7.157], [5.657, 0.921, 7.83], [13.618, 10.687, 13.505], [12.948, 12.429, 9.836], [9.112, 7.146, 6.251], [9.907, 1.176, 8.883], [7.148, 12.884, 10.257], [8.683, 6.841, 10.524], [3.722, 13.348, 5.085], [4.109, 3.926, 9.563], [1.741, 5.797, 11.827], [11.552, 13.649, 6.35], [2.465, 11.592, 8.769], [11.795, 2.943, 14.289], [2.293, 9.66, 12.621], [8.956, 8.331, 1.527], [8.143, 13.219, 6.312]]}}, "structure_relaxed_by_dft": {"cubic_cell_side_angstrom": 15.188, "positions_angstrom": {"Sb": [[6.925, 12.327, 14.641], [5.822, 4.702, 12.113], [8.206, 4.314, 4.019], [11.016, 4.592, 3.55], [3.823, 10.843, 4.119], [13.797, 2.835, 5.769], [14.453, 12.626, 1.879], [0.789, 2.194, 13.254], [14.808, 9.073, 2.994], [11.126, 4.664, 0.632], [11.608, 7.739, 4.635], [12.774, 11.027, 6.765], [12.212, 10.389, 11.405], [5.007, 6.448, 8.535], [14.48, 1.241, 0.357], [3.818, 9.528, 10.136], [7.801, 10.198, 10.186], [3.354, 14.204, 13.273], [10.793, 11.235, 0.384], [2.536, 1.68, 5.815], [0.001, 0.558, 4.491], [0.074, 8.372, 13.154], [6.706, 5.723, 1.975], [5.754, 9.966, 0.835], [0.621, 11.599, 10.941], [14.803, 3.223, 2.496], [3.419, 11.731, 1.375], [14.989, 14.252, 7.075], [8.317, 1.765, 6.893], [2.529, 6.414, 2.273], [0.731, 2.46, 9.382], [12.277, 13.59, 14.702], [8.241, 2.669, 10.752], [10.741, 13.898, 12.287], [9.052, 10.85, 13.259], [10.119, 13.347, 8.606], [5.871, 13.09, 7.89], [10.19, 4.538, 11.934], [11.005, 7.202, 8.717], [8.547, 10.182, 5.991], [8.567, 7.908, 13.595], [13.543, 1.274, 8.182], [6.078, 14.388, 3.942], [10.357, 0.196, 0.821], [5.43, 1.81, 5.242], [4.019, 5.949, 14.194], [14.461, 4.65, 13.138], [5.438, 2.21, 13.53], [4.965, 7.247, 3.765], [11.453, 7.508, 1.004]], "Te": [[11.174, 2.074, 4.791], [11.831, 4.425, 8.985], [1.226, 14.554, 1.147], [6.664, 11.018, 3.611], [7.901, 1.966, 2.396], [12.598, 0.769, 11.469], [13.432, 7.787, 6.72], [9.137, 13.055, 1.908], [2.338, 0.113, 8.231], [14.426, 5.008, 9.843], [4.252, 0.912, 11.383], [14.175, 8.588, 10.416], [14.418, 5.458, 0.801], [6.231, 9.855, 7.806], [4.949, 14.311, 1.368], [10.322, 10.364, 8.426], [8.572, 4.561, 14.367], [0.811, 7.016, 4.468], [4.977, 5.341, 5.878], [11.659, 7.58, 13.378], [8.76, 0.245, 13.587], [2.986, 2.827, 14.898], [5.57, 8.387, 13.44], [2.468, 7.669, 8.511], [5.153, 12.21, 12.288], [12.786, 14.477, 3.177], [0.911, 14.214, 11.878], [2.313, 3.629, 3.326], [8.111, 4.231, 8.345], [0.445, 11.485, 4.306], [1.629, 9.063, 0.991], [5.182, 2.944, 2.315], [11.221, 10.562, 4.321], [1.585, 3.988, 7.147], [5.856, 0.864, 8.072], [13.957, 11.087, 13.536], [13.171, 12.616, 9.722], [9.271, 7.113, 6.302], [10.081, 1.157, 9.072], [7.644, 13.111, 10.302], [8.61, 7.047, 10.5], [3.807, 13.374, 5.368], [4.126, 4.101, 9.95], [1.9, 6.054, 12.32], [11.883, 13.738, 6.23], [2.703, 11.764, 8.897], [11.972, 2.666, 13.449], [2.411, 10.045, 12.714], [8.667, 8.172, 1.444], [8.296, 13.308, 6.309]]}}, "run_times": ["melt and quench on a learned NEP in LAMMPS, and an anneal on PET-MAD-S 1.6, 6 runs (100 atoms): 1,160 to 1,489 s each on 4 vCPUs (AMD EPYC).", "r²SCAN+rVV10 relaxation in VASP, 5 runs (100 atoms): 1,075 to 2,016 s each on 16 vCPUs (AMD EPYC, Intel Xeon).", "a step, with no result, 3 runs: 138 to 17,177 s each on 16 vCPUs (AMD EPYC, Intel Xeon).", "r²SCAN+rVV10 elastic constants in VASP, 5 runs (100 atoms): 1,208 to 2,444 s each on 16 vCPUs (AMD EPYC, Intel Xeon).", "HSE06 levels in VASP, 3 runs (100 atoms): 162 to 246 s each on 16 vCPUs (AMD EPYC, Intel Xeon).", "r²SCAN optical spectrum in VASP, 3 runs (100 atoms): 388 to 1,022 s each on 16 vCPUs (AMD EPYC, Intel Xeon)."]}